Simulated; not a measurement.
{"formula": "ScZr3F15", "space_group": "R-3c", "property": "relaxed structure and formation energy", "method": {"name": "r²SCAN", "program": "dft", "known_error": "On oxides and halides in our tests, it missed measured formation enthalpies by 0.07 eV per atom and volumes by 1% on average. Its competing phases and elements may have used any of our builds. Put on one zero, their energies agreed within 0.13 meV per atom in nine of ten, but about one magnetic run in fifty ended in another state."}, "notes": ["A learned potential took the relaxation's first steps, and DFT finished it. No distortion of lower symmetry was looked for, except any that an order of spins or orbitals brings, so the crystal may be unstable against one.", "The hull is built from a list of measured and predicted phases of these elements, in the same method. Most of those were relaxed by a learned potential and then loosely by DFT, which in a few left the potential's cell as it was.", "In our tests the cohesive energies of 22 transition metals missed by 0.4 eV per atom on average, and a compound carries its elements' errors in proportion.", "A label such as F1 counts that element's sites, in the structure's order.", "The formation energy is relative to hcp Sc (ferromagnetic in r²SCAN, unlike the real metal; the moments lower that metal by about 40 meV per Sc atom), ω-Zr (lower in r²SCAN than its usual form) and F₂ molecules.", "Our list of phases has no other structure of this formula, so none was compared.", "The gap of a halide in r²SCAN is typically 25 to 35% too narrow, by our tests."], "values": {"formation_energy_eV_per_atom": -4.095, "energy_above_hull_meV_per_atom": 0, "cohesive_energy_eV_per_atom": 5.9, "band_gap_eV": 6.3, "gap_is_direct": false, "least_direct_gap_eV": 6.31, "density_g_per_cm3": 4.29, "volume_Å3_per_atom": 12.3, "magnetic_order": "none", "dimensions_of_bonding": 3, "is_polar": false, "nearest_neighbours_Å": {"Sc–F": 2.03, "Zr–F": 2.08}, "neighbours": {"Sc": "6 F at 2.03 Å [ScF₆ octahedron]", "Zr": "8 F (2 at 2.08, 4 at 2.11 and 2 at 2.13 Å) [ZrF₈ triangular dodecahedron]", "F1": "2 Zr at 2.11 Å (176° apart)", "F2": "2 Zr at 2.08 and 2.11 Å (149° apart)", "F3": "1 Sc at 2.03 Å and 1 Zr at 2.13 Å (Sc–F–Zr 152°)"}, "lowest_mixture_of_other_formulas": [{"formula": "ZrF4", "space_group": "P2_1/c", "share_of_atoms": 0.789, "formation_energy_eV_per_atom": -4.045, "structure_is_from": "the Materials Project"}, {"formula": "ScF3", "space_group": "Pm-3m", "share_of_atoms": 0.21, "formation_energy_eV_per_atom": -4.256, "structure_is_from": "the Materials Project"}], "energy_above_that_mixture_meV_per_atom": -6}, "structure": {"cell": {"a": 12.08, "c": 11.095}, "sites": [["Sc", "6a", 0, 0, 0.25], ["Zr", "18e", 0.4308, 0, 0.25], ["F", "18e", 0.7088, 0, 0.25], ["F", "36f", 0.0547, 0.4783, 0.6235], ["F", "36f", 0.077, 0.1584, 0.1448]], "relaxed_in": "r²SCAN", "before_relaxation": {"source": "a guess, made by putting other elements into another crystal's structure, and relaxing or resizing it with learned potentials", "space_group": "R-3c", "cell": {"a": 12.096, "c": 11.082}, "sites": [["Sc", "6a", 0, 0, 0.25], ["Zr", "18e", 0.4309, 0, 0.25], ["F", "18e", 0.7089, 0, 0.25], ["F", "36f", 0.0529, 0.4769, 0.6232], ["F", "36f", 0.0774, 0.1576, 0.1432]]}}, "notes_on_the_results": {"notes": ["Through its 6 F, Sc shares corners with 6 Zr. Through its 8 F, Zr shares corners with 2 Sc and 6 Zr.", "The relaxed crystal is itself among the listed phases, one built by analogy with a form of InZr₃F₁₅.", "No moments survive from a start with parallel spins.", "The band gap is indirect, from a point near k = (0.33, 0, 0.21) to Γ. At their nearest, the two edges' k-points lie 0.23 Å⁻¹ apart. The least direct gap lies at Γ. Here k is in the reciprocal axes of the conventional cell."]}, "run_times": {"relaxation_and_ground_state": ["The learned potential PET-MAD, first guess at the structure, which DFT may not use (38 atoms): 16 s on 4 vCPUs (AMD EPYC).", "r²SCAN single point (38 atoms, 3×3×3 k-mesh, spin-polarised): 21 s on 4 vCPUs (AMD EPYC).", "r²SCAN single point (38 atoms, 100 k-points): 11 s on 16 vCPUs (AMD EPYC).", "r²SCAN relaxation (38 atoms, 3×3×3 k-mesh, 4 steps): 10 s on 16 vCPUs (AMD EPYC).", "r²SCAN single point with band energies, 2 runs (38 atoms, 3×3×3 k-mesh): 9 s (bands at 15 k-points) and 11 s (bands at 24 k-points) on 16 vCPUs (AMD EPYC).", "Together these used 13 vCPU-minutes."]}}